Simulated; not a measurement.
{"formula": "ScRhF6", "space_group": "R-3", "property": "refractive index and optical absorption", "method": {"name": "r²SCAN by independent particles, moved to HSE06's gap, without excitons, local fields, phonons or spin–orbit coupling", "program": "dft", "known_error": "In our tests on 54 crystals with direct gaps over 1.2 eV, it missed the refractive index measured below the gap by 3% on average, while Abbe numbers were about a quarter too high, and absorption near the edge was often only half the measured."}, "notes": ["If this gap lies between the filled and the empty d levels of Rh, excitations within that shell can absorb light far below it.", "The onsets share the error of HSE06's gap. In our tests on 13 compounds of Ru, Rh or Os without moments, to which it gave under 2.3 eV, HSE06's gap was always wider than the measured one, by 0.35 eV on average.", "Coordinates of k are in the reciprocal axes of the conventional cell.", "The remaining notes are on the crystal's structure and ground state.", "In our tests on compounds of Rh, Ir, Pd, Pt or Au with oxygen or a halogen, the gap in r²SCAN was typically 30 to 50% narrower than HSE06's, which may itself be too wide."], "caution": "Some of these results are doubtful; see the notes after them.", "values": {"refractive_index_at_long_wavelengths": 1.62, "electronic_permittivity": 2.63, "refractive_index_at_589_nm": 1.64, "refractive_index_at_589_nm_by_polarisation": {"across c": 1.63, "along c": 1.66}, "birefringence_at_long_wavelengths": 0.02, "birefringence_at_589_nm": 0.023, "abbe_number": 46, "onset_of_direct_absorption_at_1_per_μm_eV": 4.39, "onset_above_band_gap_eV": 0.07, "onset_of_direct_absorption_at_10_per_μm_eV": 6.79, "direct_absorption_at_589_nm_per_μm": 0, "efficiency_of_an_ideal_solar_cell_0.5_μm_thick_by_direct_absorption_percent": 0.0}, "structure": {"cell": {"a": 5.121, "c": 13.945}, "sites": [["Sc", "3a", 0, 0, 0], ["Rh", "3b", 0, 0, 0.5], ["F", "18f", 0.0053, 0.3712, 0.2494]], "relaxed_in": "r²SCAN", "starting_structure": "a calculated one, made by putting other elements into a structure from the Materials Project or the Crystallography Open Database and relaxing it with the learned potential PET-OMat"}, "ground_state": {"method": "r²SCAN", "program": "dft", "energy_above_hull_meV_per_atom": 22, "magnetic_order": "none"}, "notes_on_the_results": {"notes": ["Every transition is moved up by 1.90 eV, which makes the least direct gap 4.33 eV, as in HSE06. That is also its band gap.", "The transition across r²SCAN's least direct gap, at the zone-boundary point k = (0, 0.5, 1), is forbidden or nearly so: its Kane energy 2|p|²/m is under 0.01 eV. No transition at that point up to 3.0 eV higher has a mean Kane energy of 1 eV.", "The polarisations' onsets lie close together: their spread, from where one reaches 1 per μm to where all do, is 0.07 eV.", "Up to 11 eV, the mean ε₂, smoothed, has 5 peaks, of which the lowest in energy and the most prominent are 0.46 at 4.7 eV, 2.2 at 6.9 eV, 6.3 at 9.2 eV and 4.5 at 10.0 eV.", "Spin–orbit coupling, which is left out, narrows the least direct gap by 0.05 eV, and may move the onsets by as much."]}, "run_times": {"this_property": ["HSE06 single point with band energies (8 atoms, 98 k-points, bands at 3 k-points): 27 s on 16 vCPUs (Intel Xeon).", "r²SCAN single point with independent-particle optics, 2 runs (8 atoms, 196 k-points): 17 s (1 k-point for the optics, 22 empty bands) and 3.7 min (34 empty bands) on 4 vCPUs (Intel Xeon).", "Together these used 23 vCPU-minutes."]}}